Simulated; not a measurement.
{"formula": "Y11In6Ge4", "space_group": "I4/mmm", "property": "orbital make-up of the electronic states", "method": {"name": "r²SCAN, with Löwdin's projections of the states", "program": "our DFT code", "known_error": "In our tests on 61 crystals, our DFT code and VASP agreed within 0.05 eV on a centre and 1 point on a share nine times in ten, but another choice of orbitals often changes a share by 10 to 60% of itself, and typically moves a centre by 0.1 eV, or by 0.3 for an early metal's d and 0.7 for a metal's p."}, "notes": ["Our DFT code projects the states on free atoms' orbitals, made orthogonal by Löwdin's method, and our own script averages over energy, so counts and shares are approximate.", "A shell's centre is the mean energy of the middle 80% of its filled states, over all its element's atoms, and its marks are the means around their 10% and 90% points. Its count includes its share of the bonds, so a formally empty shell has one too.", "Energies are from the Fermi level, and states are counted down to −17 eV. A shell may have gaps between its marks, so its centre is a mean and needn't be a level. Weight in a distant band can pull a mark far out, and the centre too.", "Densities of states are of both spins, and are converged to about 5%, except beside narrow peaks and in dips. Those at the Fermi level are averaged over about 0.1 eV, so beside a steep edge they take in its tail.", "The rest of the states lies in shells that aren't named, such as most elements' outer s, or in no orbital, as between the atoms. Most metals' empty p shells aren't projected on, so their neighbours' counts and shares take in part of that weight.", "The d shell of Y is wide enough to take in part of the neighbours' states, so its weight in the filled states and at the Fermi level can be too high.", "These states are calculated without spin–orbit coupling, which would split In 5p."], "values": {"filled_shells": {"Y 4d": {"electrons_per_atom": 2.0, "centre_eV": -1.7, "lower_mark_eV": -5.9, "upper_mark_eV": -0.3}, "In 5s": {"electrons_per_atom": 1.1, "centre_eV": -5.49, "lower_mark_eV": -7.4, "upper_mark_eV": -2.3}, "In 5p": {"electrons_per_atom": 2.4, "centre_eV": -1.86, "lower_mark_eV": -5.5, "upper_mark_eV": -0.3}, "Ge 4s": {"electrons_per_atom": 1.4, "centre_eV": -8.16, "lower_mark_eV": -8.8, "upper_mark_eV": -6.7}, "Ge 4p": {"electrons_per_atom": 3.2, "centre_eV": -1.91, "lower_mark_eV": -3.3, "upper_mark_eV": -0.7}}, "states_at_the_fermi_level_per_eV_per_atom": 0.39, "mean_states_per_eV_per_atom_in_ranges_from_the_fermi_level": {"−1.5 to 0 eV": 0.78, "−0.3 to 0 eV": 0.64, "0 to 0.3 eV": 0.31, "0 to 1.5 eV": 0.56}, "shares_at_the_fermi_level_percent": {"Y 4d": 60, "In 5p": 29, "Ge 4p": 7, "In 5s": 1, "the rest": 3}, "states_at_the_fermi_level_per_eV_per_atom_of_its_element": {"Y 4d": 0.44, "In 5s": 0.019, "In 5p": 0.39, "Ge 4s": 0.003, "Ge 4p": 0.14}}, "structure": {"cell": {"a": 11.504, "c": 16.328}, "sites": [["Y", "4e", 0, 0, 0.3328], ["Y", "8h", 0.1689, 0.1689, 0], ["Y", "16n", 0, 0.2501, 0.1876], ["Y", "16n", 0, 0.3453, 0.3989], ["In", "8h", 0.3718, 0.3718, 0], ["In", "16m", 0.2063, 0.2063, 0.3294], ["Ge", "4d", 0, 0.5, 0.25], ["Ge", "4e", 0, 0, 0.1228], ["Ge", "8i", 0.3467, 0, 0]], "relaxed_in": "r²SCAN", "starting_structure": "a calculated one from the Materials Project"}, "ground_state": {"method": "r²SCAN", "program": "our DFT code", "energy_above_hull_meV_per_atom": 0, "magnetic_order": "none"}, "notes_on_the_results": {"notes": ["Within 1.5 eV of the Fermi level the density of states, per eV and atom and averaged over about 0.1 eV, is highest (1.02) at −0.95 eV. It stays above half of that from −2.28 to −0.03 eV, which reaches beyond those 1.5 eV. Within 1.5 eV of the Fermi level it is lowest (0.27) at +0.15 eV."]}, "run_times": {"this_property": ["Our DFT code, r²SCAN single point with density of states (42 atoms, 5×5×5 k-mesh, 8×8×8 k-mesh for the density of states): 6.3 min on 16 vCPUs (AMD EPYC)."]}}